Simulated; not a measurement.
{"formula": "AgFe2GaTe4", "space_group": "I-42m", "property": "lattice thermal conductivity", "of": {"temperature_K": 300}, "method": {"name": "the phonons' Boltzmann equation with three-phonon, four-phonon and isotope scattering but none by spins, and wave-like tunnelling between branches, on forces from r²SCAN+rVV10", "program": "The DFT code, phono3py 4.13 and FourPhonon 1.3, with our own scripts for the force constants", "known_error": "In our test of r²SCAN near 300 K on 44 crystals that are bonded in three dimensions, it lay typically 13% above single crystals' measured values and 50% above polycrystals', and one in ten was off by a factor of 2. None of those was a metal or a magnet, or held hydrogen."}, "notes": ["The crystal is taken as perfectly ordered, and any mixing of its elements on one kind of site, as in a solid solution, would usually lower the conductivity, and greatly if their masses differ widely.", "The conductivity is a mean over directions, for the perfect lattice as it is at 0 K, whether or not that survives to this temperature.", "The force constants were fitted to the forces in 68 randomly displaced supercells, with Born charges found by perturbation theory with PBEsol+U, on the crystal as relaxed in that, with a U of 3.5 eV on Fe.", "The strongest bonds set the cubic forces' share, which says little of a loosely held atom.", "The carriers' medians are weighted by the heat that each mode carries, and that of the free path needn't be the product of the other two. These medians follow whichever modes still carry the heat, so more scattering can raise them.", "Branches are counted from the lowest at each wavevector.", "The phonons' mesh has 1,210 wavevectors, and a listed mode's share of the heat is that of all its equivalent wavevectors together. The modes nearest Γ also stand for the longer waves that the mesh misses, so their shares, and those of the lowest frequencies, depend on the mesh. The four-phonon rates are sampled at random, so the lifetime and share of a mode that is scattered mostly that way can be far off.", "Tunnelling between branches is in the conductivity, and is left out of the shares of the heat and of the medians.", "The grains' walls are taken to scatter every phonon. The values by axis within one grain have the bulk crystal's tunnelling.", "The heat capacity and the diffusivity too are the vibrations' alone.", "Wavevectors q are in the reciprocal axes of the conventional cell.", "The values leave out spin–orbit coupling.", "The remaining notes are on the crystal's structure and ground state.", "r²SCAN's large moments can open a gap in a chalcogenide or pnictide of Fe, Co or Ni that is really a metal, as FeSe is, though a real gap may also be over twice as wide.", "r²SCAN+rVV10 can choose the wrong magnetic order, or give one to a crystal that really has none."], "caution": "Some of these results are doubtful; see the notes after them.", "values": {"conductivity_W_per_m_K": 3.8, "conductivity_by_axis_W_per_m_K": {"a": 3.9, "b": 3.9, "c": 3.5}, "isotopically_pure_conductivity_W_per_m_K": 3.8, "conductivity_in_100_nm_grains_W_per_m_K": 2.1, "conductivity_by_axis_within_one_100_nm_grain_W_per_m_K": {"a": 2.1, "b": 2.1, "c": 2.0}, "frequency_below_which_heat_is_carried_in_100_nm_grains_cm-1": {"50%": 38, "90%": 98}, "percent_of_heat_by_the_lowest_three_branches_in_100_nm_grains": 54, "lattice_thermal_diffusivity_mm2_per_s": 2.7, "isochoric_heat_capacity_MJ_per_m3_K": 1.39, "heat_carriers": {"median_free_path_nm": 76, "median_speed_km_per_s": 1.6, "median_lifetime_ps": 46, "percent_of_heat_capacity_that_carries_half_the_heat": 0.99}, "frequency_below_which_heat_is_carried_cm-1": {"50%": 26, "90%": 78}, "percent_of_heat_by_frequency_cm-1": {"0 to 20": 34, "20 to 40": 37, "40 to 60": 13, "60 to 80": 7, "80 to 100": 4, "100 to 120": 3, "over 120": 2}, "percent_of_heat_by_branch": {"1": 25, "2": 27, "3": 20, "4": 2, "5": 5, "6": 2, "7 to 24": 18}, "modes_that_carry_the_most_heat": [{"branch": 3, "at": "q = (1/11, 0, 0)", "equivalent_wavevectors": 4, "frequency_cm-1": 16, "speed_km_per_s": 3.3, "lifetime_ps": 140, "percent_of_heat": 4.2}, {"branch": 3, "at": "q = (1/11, 0, 1/5)", "equivalent_wavevectors": 8, "frequency_cm-1": 26, "speed_km_per_s": 3.3, "lifetime_ps": 64, "percent_of_heat": 3.7}, {"branch": 2, "at": "q = (1/11, 0, 0)", "equivalent_wavevectors": 4, "frequency_cm-1": 10, "speed_km_per_s": 1.9, "lifetime_ps": 340, "percent_of_heat": 3.4}, {"branch": 1, "at": "q = (1/11, 0, 0)", "equivalent_wavevectors": 4, "frequency_cm-1": 8, "speed_km_per_s": 1.9, "lifetime_ps": 300, "percent_of_heat": 3.1}, {"branch": 3, "at": "q = (0, 0, 1/5)", "equivalent_wavevectors": 2, "frequency_cm-1": 18, "speed_km_per_s": 3.3, "lifetime_ps": 170, "percent_of_heat": 3.0}, {"branch": 3, "at": "q = (1/11, 1/11, 0)", "equivalent_wavevectors": 4, "frequency_cm-1": 25, "speed_km_per_s": 3.4, "lifetime_ps": 96, "percent_of_heat": 2.8}, {"branch": 2, "at": "q = (1/11, 0, 1/5)", "equivalent_wavevectors": 8, "frequency_cm-1": 15, "speed_km_per_s": 1.9, "lifetime_ps": 120, "percent_of_heat": 2.3}, {"branch": 3, "at": "q = (1/11, 1/11, 1/5)", "equivalent_wavevectors": 8, "frequency_cm-1": 32, "speed_km_per_s": 3.2, "lifetime_ps": 40, "percent_of_heat": 1.8}], "heat_capacity_weighted_anharmonic_linewidth_percent_of_frequency": 1.2, "cubic_forces_at_classical_thermal_displacements_percent_of_harmonic": 23, "four_phonon_percent_of_heat_carrying_phonons_scattering": 26, "tunnelling_percent_of_conductivity": 2}, "structure": {"cell": {"a": 6.135, "c": 12.218}, "sites": [["Ag", "2a", 0, 0, 0], ["Fe", "4d", 0, 0.5, 0.25], ["Ga", "2b", 0, 0, 0.5], ["Te", "8i", 0.2411, 0.2411, 0.3698]], "relaxed_in": "r²SCAN+rVV10", "starting_structure": "a calculated one from the Materials Project"}, "ground_state": {"method": "r²SCAN+rVV10", "program": "dft", "energy_above_hull_meV_per_atom": 83, "magnetic_order": "antiferromagnetic"}, "notes_on_the_results": {"notes": ["The forces are those of the antiferromagnetic state that was calculated, at 0 K. Its spins then have less symmetry than the crystal, so the fit averages the force constants over their domains, and misses the harmonic forces by 1.3%. Heat that the spins carry is left out, and so is their scattering of phonons. That scattering would lower the lattice's part, above all where the spins are disordered. In our test at 300 K, MnF₂, MnO and MnTe, and NiO and Fe₂O₃ with a U, came out at 0.7 to 1.4 times their measured conductivities, but Cr₂O₃ at 3.4 times.", "The conductivity would be 44% higher without four-phonon scattering, and 1% lower in the relaxation-time approximation.", "Our own correction for the longest sound waves, which phono3py's mesh samples poorly, gives 12% of the conductivity.", "Tunnelling isn't calculated again for the mean values without four-phonon scattering, with one isotope of each element and in grains, but is held at 0.07 W/(m K).", "By the fitted force constants, the lowest optical mode at Γ is 42 cm⁻¹, moving the atoms mostly perpendicular to c, with 51% of its kinetic energy on Te, 33% on Ag and 15% on Fe; and the lowest mode of the waves that double the cell, at q = (1/2, 1/2, 0), is 31 cm⁻¹, moving the atoms mostly perpendicular to c, with 50% of its kinetic energy on Te and 41% on Ag. Under 40 cm⁻¹ the fit can be off by tens of cm⁻¹, and can hide a weak instability.", "A separate calculation of its harmonic spectrum, by frozen waves, found no imaginary mode at its own wavevectors."]}, "run_times": {"this_property": ["Drawing of randomly displaced supercells: 2 s on 4 vCPUs (AMD EPYC).", "r²SCAN+rVV10 single point, 72 runs (spin-polarised): from 79 s (48 atoms, 12 k-points) to 11 min (64 atoms, 16 k-points) on 16 vCPUs (AMD EPYC), summing to 5.7 h.", "PBEsol+U single point, 5 runs (spin-polarised): from 15 s (16 atoms, 16 k-points, light settings) to 56 s (8 atoms, 180 k-points) on 4 vCPUs (AMD EPYC), summing to 2.8 min.", "PBEsol+U single point (16 atoms, 90 k-points, spin-polarised): 48 s on 16 vCPUs (AMD EPYC).", "PBEsol+U search for the lowest filling of the orbitals, 2 runs (16 atoms, 8 k-points, spin-polarised, light settings): 35 to 72 s each on 4 vCPUs (AMD EPYC).", "PBEsol+U relaxation (16 atoms, 3×3×3 k-mesh, spin-polarised, 5 steps): 32 s on 16 vCPUs (AMD EPYC).", "PBEsol+U single point with band energies (8 atoms, 180 k-points, bands at 109 k-points, spin-polarised): 35 s on 16 vCPUs (AMD EPYC).", "PBEsol+U single point with band energies, 4 runs (8 atoms, 180 k-points, spin-polarised): from 49 s (bands at 25 k-points) to 62 s (bands at 30 k-points) on 4 vCPUs (AMD EPYC), summing to 3.6 min.", "PBEsol+U DFPT permittivity and Born charges with their ground state (8 atoms, 96 k-points, 192-point k-mesh for the field's response in a reduced basis, spin-polarised): 4.8 min on 16 vCPUs (AMD EPYC).", "PBEsol+U DFPT permittivity and Born charges with their ground state (8 atoms, 400 k-points, 960-point k-mesh for the field's response in a reduced basis, spin-polarised): 10 min on 32 vCPUs (Intel Xeon).", "phono3py and FourPhonon, phonon Boltzmann transport with three-phonon scattering and randomly sampled four-phonon processes, after a fit of force constants to given forces (8 atoms, 1,210 three-phonon q-points): 2.9 min on 16 vCPUs (AMD EPYC).", "Together these used 100 vCPU-hours."]}}